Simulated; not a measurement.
{"formula": "Y2Ni4IrAs3", "space_group": "P-4m2", "property": "relaxed structure and formation energy", "method": {"name": "r²SCAN", "program": "dft", "known_error": "On compounds other than oxides and halides in our tests, it missed measured formation enthalpies by 0.06 eV per atom and volumes by 1.6% on average. Its competing phases and elements may have used any of our builds. Put on one zero, their energies agreed within 0.13 meV per atom in nine of ten, but about one magnetic run in fifty ended in another state."}, "notes": ["A learned potential took the relaxation's first steps, and DFT finished it. No distortion of lower symmetry was looked for, except any that an order of spins or orbitals brings, so the crystal may be unstable against one.", "The values with spin–orbit coupling rest on a further run, with no atom moved. All the others leave it out.", "The hull is built from a list of measured and predicted phases of these elements, in the same method. Most of those were relaxed by a learned potential and then loosely by DFT, which in a few left the potential's cell as it was.", "In our tests the cohesive energies of 22 transition metals missed by 0.4 eV per atom on average, and a compound carries its elements' errors in proportion.", "The states at the Fermi level are averaged over about 0.1 eV.", "A label such as Ni1 counts that element's sites, in the structure's order.", "Our list of phases has no other structure of this formula, so none was compared."], "values": {"formation_energy_eV_per_atom": -0.713, "energy_above_hull_meV_per_atom": 113, "cohesive_energy_eV_per_atom": 4.97, "band_gap_eV": 0.0, "states_at_fermi_level_per_eV_per_atom": 0.77, "unenhanced_sommerfeld_coefficient_mJ_per_K2_per_mol_of_atoms": 1.82, "density_g_per_cm3": 8.79, "volume_Å3_per_atom": 15.68, "magnetic_order": "none", "formation_energy_with_spin_orbit_eV_per_atom": -0.715, "band_gap_with_spin_orbit_eV": 0.0, "states_at_fermi_level_with_spin_orbit_per_eV_per_atom": 0.79, "dimensions_of_bonding": 3, "is_polar": false, "nearest_neighbours_Å": {"Ni–As": 2.28, "Ni–Ir": 2.44, "Y–Ni": 3.01}, "neighbours": {"Y": "8 Ni (4 at 3.01 and 4 at 3.17 Å), 6 As (4 at 3.04 and 2 at 3.20 Å) and 2 Ir at 3.20 Å [YAs₆ trigonal prism; 1 more As at 3.76 Å]", "Ni1 and Ni2": "4 As at 2.36 Å, 4 Ni at 2.80 Å and 4 Y at 3.17 Å [NiAs₄ tetrahedron, angles 107 to 114°]", "Ni3": "3 As (1 at 2.28 and 2 at 2.44 Å), 2 Ir at 2.44 Å and 4 Y at 3.01 Å", "Ir": "4 Ni at 2.44 Å, 4 As at 2.80 Å and 4 Y at 3.20 Å", "As1": "4 Ni at 2.44 Å, 4 Ir at 2.80 Å and 4 Y at 3.20 Å [distorted AsNi₄Ir₄Y₄ cuboctahedron]", "As2": "5 Ni (1 at 2.28 and 4 at 2.36 Å) and 4 Y at 3.04 Å"}, "shortest_distances_of_other_pairs_Å": {"Y–Y": 3.96, "Ir–Ir": 3.96}, "lowest_mixture_of_other_formulas": [{"formula": "Y6Ni20As13", "space_group": "P-6", "share_of_atoms": 0.557, "formation_energy_eV_per_atom": -0.731, "structure_is_by_analogy": true}, {"formula": "YAs", "space_group": "Fm-3m", "share_of_atoms": 0.229, "formation_energy_eV_per_atom": -1.816, "structure_is_from": "the Materials Project"}, {"formula": "NiIr", "space_group": "I4_1/amd", "share_of_atoms": 0.2, "formation_energy_eV_per_atom": -0.021, "structure_is_from": "Alexandria"}, {"formula": "Ni", "share_of_atoms": 0.014}], "energy_above_that_mixture_meV_per_atom": 113}, "structure": {"cell": {"a": 3.964, "c": 9.977}, "sites": [["Y", "2g", 0, 0.5, 0.2478], ["Ni", "1a", 0, 0, 0], ["Ni", "1b", 0.5, 0.5, 0], ["Ni", "2g", 0, 0.5, 0.643], ["Ir", "1c", 0.5, 0.5, 0.5], ["As", "1d", 0, 0, 0.5], ["As", "2g", 0, 0.5, 0.8712]], "relaxed_in": "r²SCAN", "before_relaxation": {"source": "a calculated one from the Alexandria database", "space_group": "P-4m2", "cell": {"a": 3.991, "c": 10.096}, "sites": [["Y", "2g", 0, 0.5, 0.2472], ["Ni", "1a", 0, 0, 0], ["Ni", "1b", 0.5, 0.5, 0], ["Ni", "2g", 0, 0.5, 0.6434], ["Ir", "1c", 0.5, 0.5, 0.5], ["As", "1d", 0, 0, 0.5], ["As", "2g", 0, 0.5, 0.8706]]}}, "notes_on_the_results": {"notes": ["Through its 6 As, Y shares faces with 2 Y, edges with 2 Y, 9 Ni and 2 Ir, and corners with 8 Y (Y–As–Y 128 to 134°), 10 Ni and 4 Ir. Through their 4 As, Ni1 and Ni2 each share edges with 4 Y and 4 Ni, and corners with 8 Y and 8 Ni (Ni–As–Ni 114 to 123°). Through its 3 As, Ni3 shares edges with 5 Y and 2 Ir, and corners with 2 Y, 10 Ni (Ni–As–Ni 108 to 123°) and 4 Ir. Through its 4 As, Ir shares edges with 4 Y, 4 Ni and 4 Ir, and corners with 8 Y, 8 Ni and 4 Ir (Ir–As–Ir 180°).", "The formation energy is relative to hcp Y (ferromagnetic in r²SCAN, unlike the real metal; the moments lower that metal by about 40 meV per Y atom), ferromagnetic fcc Ni, fcc Ir and black As (not its usual form).", "No lower state came from starting with parallel or opposed spins. The first, coarse run had moments, which died in the relaxation."]}, "run_times": {"relaxation_and_ground_state": ["The learned potential PET-OMat, first guess at the structure, which DFT may not use (10 atoms): 9 s on 4 vCPUs (Intel Xeon).", "r²SCAN single point, 10 runs: from 12 s (10 atoms, 196 k-points, light settings) to 71 s (20 atoms, 98 k-points, spin-polarised, light settings) on 4 vCPUs (Intel Xeon), summing to 5.1 min.", "r²SCAN single point (20 atoms, 128 k-points, spin-polarised, light settings): 21 s on 16 vCPUs (AMD EPYC).", "r²SCAN relaxation, 2 runs (10 atoms, 256 k-points, spin-polarised, 5 steps): 33 to 38 s each on 16 vCPUs (Intel Xeon).", "r²SCAN single point with band energies (10 atoms, 294 k-points, bands at 149 k-points): 39 s on 16 vCPUs (Intel Xeon).", "r²SCAN single point with density of states (10 atoms, 150 k-points, 1,200-point k-mesh for the density of states): 32 s on 4 vCPUs (Intel Xeon).", "r²SCAN+SOC single point with density of states (10 atoms, 150 k-points, 1,200-point k-mesh for the density of states): 25 s on 16 vCPUs (AMD EPYC).", "Together these used 65 vCPU-minutes."]}}